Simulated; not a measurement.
{"formula": "SrCa2P", "space_group": "R-3m", "property": "electric field gradients and quadrupole couplings", "method": {"name": "r²SCAN+rVV10", "program": "dft", "known_error": "These runs use the DFT code's usual PAW data, as the ground state did."}, "notes": ["The gradients are for atoms at rest. Vzz is the tensor's principal value of largest size. A coupling is the size of eQVzz/h, for the isotope's tabulated quadrupole moment Q (Stone, IAEA, INDC(NDS)-0833, 2021).", "The gradients are those of the magnetic state, whose order, uneven filling of the orbitals or slight distortion can give a site a gradient or an asymmetry that the structure's symmetry forbids. Where it makes a site's atoms differ, the largest is given. An NQR line leaves out the hyperfine field of that order, which would split it."], "caution": "Some of these results are doubtful; see the notes after them.", "structure": {"cell": {"a": 4.235, "c": 30.558}, "sites": [["Sr", "3a", 0, 0, 0], ["Ca", "6c", 0, 0, 0.2135], ["P", "3b", 0, 0, 0.5]], "relaxed_in": "r²SCAN+rVV10", "starting_structure": "a calculated one from the Alexandria database"}, "values": {"sites": {"Sr": {"Vzz_1e21_V_per_m2": -0.94, "asymmetry": 0.0, "isotope": "87Sr", "quadrupole_coupling_size_MHz": 6.96, "highest_NQR_line_MHz": 1.16}, "Ca": {"Vzz_1e21_V_per_m2": 0.81, "asymmetry": 0.0, "Vzz_axis": "along c", "isotope": "43Ca", "quadrupole_coupling_size_MHz": 0.799, "highest_NQR_line_MHz": 0.171}, "P": {"Vzz_1e21_V_per_m2": 2.83, "asymmetry": 0.0}}}, "ground_state": {"method": "r²SCAN+rVV10", "program": "dft", "energy_above_hull_meV_per_atom": 114, "magnetic_order": "ferromagnetic", "kind_of_order_is_decided_in_this_method": false}, "notes_on_the_results": {"notes": ["At Sr and P, a coarser mesh of k-points may change the gradient by up to a quarter, or by 0.04 × 10²¹ V/m² where it is small.", "The remaining notes are on the crystal's structure and ground state.", "The magnetic order is undecided, since no order with opposed spins was tried. DFT often gives a metal weak moments that the real one lacks, so this one's may not be real."]}, "run_times": {"this_property": ["r²SCAN+rVV10 single point with electric field gradients (4 atoms, 8,000 k-points, spin-polarised): 54 s on 16 vCPUs (Intel Xeon).", "r²SCAN+rVV10 single point with electric field gradients on a coarser k-mesh as a check (4 atoms, 3,267 k-points, spin-polarised): 3.0 min on 4 vCPUs (Intel Xeon).", "Together these used 27 vCPU-minutes."]}}